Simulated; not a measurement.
{"formula": "Ca3Rh2Ga9", "space_group": "Immm", "property": "relaxed structure and formation energy", "method": {"name": "r²SCAN", "program": "dft", "known_error": "On alloys and other crystals with few anions or none in our tests, it missed measured formation enthalpies by 0.05 eV per atom and volumes by 1.5% on average. Its competing phases and elements may have used any of our builds. Put on one zero, their energies agreed within 0.13 meV per atom in nine of ten, but about one magnetic run in fifty ended in another state."}, "notes": ["The hull is built from a list of measured and predicted phases of these elements, in the same method. Most of those were relaxed by a learned potential and then loosely by DFT, which in a few left the potential's cell as it was.", "In our tests the cohesive energies of 22 transition metals missed by 0.4 eV per atom on average, and a compound carries its elements' errors in proportion.", "The states at the Fermi level are averaged over about 0.1 eV.", "A label such as Ca1 counts that element's sites, in the structure's order.", "The formation energy is relative to fcc Ca, fcc Rh and α-Ga.", "Our list of phases has no other structure of this formula, so none was compared."], "structure": {"cell": {"a": 4.217, "b": 9.612, "c": 12.519}, "sites": [["Ca", "2a", 0, 0, 0], ["Ca", "4i", 0, 0, 0.3036], ["Rh", "4h", 0, 0.1919, 0.5], ["Ga", "2d", 0.5, 0, 0.5], ["Ga", "8l", 0, 0.2827, 0.1287], ["Ga", "8l", 0, 0.3615, 0.3395]], "relaxed_in": "r²SCAN", "before_relaxation": {"source": "a calculated one from the Alexandria database", "space_group": "Immm", "cell": {"a": 4.248, "b": 9.746, "c": 12.632}, "sites": [["Ca", "2a", 0, 0, 0], ["Ca", "4i", 0, 0, 0.3047], ["Rh", "4h", 0, 0.1933, 0.5], ["Ga", "2d", 0.5, 0, 0.5], ["Ga", "8l", 0, 0.284, 0.129], ["Ga", "8l", 0, 0.3622, 0.3392]]}}, "values": {"formation_energy_eV_per_atom": -0.595, "energy_above_hull_meV_per_atom": 43, "cohesive_energy_eV_per_atom": 3.64, "band_gap_eV": 0.0, "states_at_fermi_level_per_eV_per_atom": 0.44, "unenhanced_sommerfeld_coefficient_mJ_per_K2_per_mol_of_atoms": 1.04, "density_g_per_cm3": 6.24, "volume_Å3_per_atom": 18.12, "magnetic_order": "none", "dimensions_of_bonding": 3, "is_polar": false, "nearest_neighbours_Å": {"Ga–Ga": 2.55, "Rh–Ga": 2.59, "Ca–Ga": 3.07}, "neighbours": {"Ca1": "12 Ga (4 at 3.16 and 8 at 3.20 Å), 4 Rh at 3.64 Å and 2 Ca at 3.80 Å", "Ca2": "14 Ga at 3.07 to 3.50 Å, 2 Rh at 3.07 Å and 1 Ca at 3.80 Å", "Rh": "8 Ga (2 at 2.59, 4 at 2.66 and 2 at 2.80 Å) and 2 Ca at 3.07 Å", "Ga1": "4 Ga at 2.64 Å, 4 Rh at 2.80 Å and 4 Ca at 3.24 Å", "Ga2": "4 Ga (2 at 2.55, 1 at 2.64 and 1 at 2.75 Å), 2 Rh at 2.66 Å and 4 Ca (2 at 3.09, 1 at 3.16 and 1 at 3.49 Å) [1 more Ga at 3.22 Å]", "Ga3": "4 Ga (2 at 2.55, 1 at 2.66 and 1 at 2.75 Å), 1 Rh at 2.59 Å and 5 Ca (2 at 3.07, 2 at 3.20 and 1 at 3.50 Å)"}, "shortest_distances_of_other_pairs_Å": {"Rh–Rh": 3.69}, "lowest_mixture_of_other_formulas": [{"formula": "Ca2Rh3Ga9", "space_group": "C2/c", "share_of_atoms": 0.571, "formation_energy_eV_per_atom": -0.653, "structure_is_from": "Alexandria"}, {"formula": "CaGa2", "space_group": "P6_3/mmc", "share_of_atoms": 0.367, "formation_energy_eV_per_atom": -0.601, "structure_is_from": "the Materials Project"}, {"formula": "CaRh2Ga3", "space_group": "P6/mmm", "share_of_atoms": 0.061, "formation_energy_eV_per_atom": -0.723, "structure_is_by_analogy": true}], "energy_above_that_mixture_meV_per_atom": 43}, "notes_on_the_results": {"notes": ["DFT reaches this structure both by itself and after a learned potential has taken the relaxation's first steps. No distortion of lower symmetry was looked for, except any that an order of spins or orbitals brings, so the crystal may be unstable against one.", "No lower state came from starting with parallel or opposed spins."]}, "run_times": {"relaxation_and_ground_state": ["The learned potential PET-MAD, first guess at the structure, which DFT may not use (14 atoms): 16 s on 4 vCPUs (AMD EPYC).", "r²SCAN single point, 8 runs (14 atoms): from 12 s (135 k-points, light settings) to 37 s (135 k-points, spin-polarised, light settings) on 4 vCPUs (AMD EPYC), summing to 2.8 min.", "r²SCAN single point, 5 runs: from 13 s (14 atoms, 375 k-points) to 29 s (28 atoms, 90 k-points, spin-polarised, light settings) on 16 vCPUs (AMD EPYC), summing to 1.9 min.", "r²SCAN relaxation, 3 runs (14 atoms): from 11 s (81 k-points, 6 steps) to 19 s (160 k-points, 7 steps) on 16 vCPUs (AMD EPYC), summing to 45 s.", "r²SCAN single point with band energies (14 atoms, 192 k-points, bands at 166 k-points): 18 s on 16 vCPUs (AMD EPYC).", "Together these used 59 vCPU-minutes."]}}